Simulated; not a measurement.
{"formula": "K2(AsF6)F2", "space_group": "C2/m", "property": "orbital make-up of the electronic states", "method": {"name": "r²SCAN, with Löwdin's projections of the states", "program": "our DFT code", "known_error": "In our tests on 61 crystals, our DFT code and VASP agreed within 0.05 eV on a centre and 1 point on a share nine times in ten, but another choice of orbitals often changes a share by 10 to 60% of itself, and typically moves a centre by 0.1 eV, or by 0.3 for an early metal's d and 0.7 for a metal's p."}, "notes": ["Our DFT code projects the states on free atoms' orbitals, made orthogonal by Löwdin's method, and our own script averages over energy, so counts and shares are approximate.", "A shell's centre is the mean energy of the middle 80% of its filled states, over all its element's atoms, and its marks are the means around their 10% and 90% points. Its count includes its share of the bonds, so a formally empty shell has one too.", "What a shell has below the lowest energy that is counted, as in the 2s bands of N, O and F, is left out, so its count can be short.", "Energies are from the valence-band top, and states are counted down to −12 eV, or −17 for K 3p and As 4s. A shell may have gaps between its marks, so its centre is a mean and needn't be a level. Weight in a distant band can pull a mark far out, and the centre too.", "The shares of the highest filled and the lowest empty state are means over any states that are degenerate with them. Those within 0.3 eV can differ, since a flatter band nearby can outweigh that state.", "The rest of the states lies in shells that aren't named, such as most elements' outer s, or in no orbital, as between the atoms. Most metals' empty p shells aren't projected on, so their neighbours' counts and shares take in part of that weight.", "The remaining notes are on the crystal's structure and ground state.", "Where the moments lie on non-metals, the gap in r²SCAN can be far narrower than a hybrid functional's.", "r²SCAN can choose the wrong magnetic order, or give one to a crystal that really has none."], "caution": "The crystal's structure or ground state is in some doubt; see the notes after the results.", "values": {"filled_shells": {"K 3p": {"electrons_per_atom": 6.0, "centre_eV": -9.74, "lower_mark_eV": -9.9, "upper_mark_eV": -9.5}, "As 4s": {"electrons_per_atom": 0.6, "centre_eV": -9.74, "lower_mark_eV": -10.2, "upper_mark_eV": -9.3}, "As 4p": {"electrons_per_atom": 0.9, "centre_eV": -5.95, "lower_mark_eV": -6.0, "upper_mark_eV": -5.6}, "F 2p": {"electrons_per_atom": 5.5, "centre_eV": -2.6, "lower_mark_eV": -5.4, "upper_mark_eV": -0.7}}, "shares_within_0.3_eV_of_the_valence_band_top_percent": {"F 2p": 99, "the rest": 1}, "shares_within_0.3_eV_of_the_conduction_band_bottom_percent": {"F 2p": 97, "the rest": 3}, "shares_of_the_highest_filled_state_percent": {"F 2p": 100}, "shares_of_the_lowest_empty_state_percent": {"F 2p": 96, "the rest": 4}, "other_spins_edge_below_the_valence_band_top_eV": 0.48, "other_spins_edge_above_the_conduction_band_bottom_eV": 2.98, "top_and_bottom_have_opposite_spins": false}, "structure": {"cell": {"a": 10.718, "b": 7.785, "c": 4.886, "beta": 113.66}, "sites": [["K", "4i", 0.3275, 0, 0.6989], ["As", "2a", 0, 0, 0], ["F", "4i", 0.1014, 0, 0.8006], ["F", "4i", 0.4277, 0, 0.2954], ["F", "8j", 0.1041, 0.1579, 0.2355]], "relaxed_in": "r²SCAN", "starting_structure": "a calculated one from the Alexandria database"}, "ground_state": {"method": "r²SCAN", "program": "our DFT code", "energy_above_hull_meV_per_atom": 36, "magnetic_order": "ferromagnetic", "kind_of_order_is_decided_in_this_method": false}, "notes_on_the_results": {"notes": ["The highest energy at which K 3p holds most of the states is −9.24 eV, and the next band begins 3.10 eV above that.", "The remaining notes are on the crystal's structure and ground state.", "The magnetic order is undecided, since the lowest states are too close to rank with confidence."]}, "run_times": {"this_property": ["Our DFT code, r²SCAN single point with density of states (11 atoms, 96 k-points, 1,053-point k-mesh for the density of states, spin-polarised): 52 s on 16 vCPUs (Intel Xeon)."]}}